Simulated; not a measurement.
{"formula": "Ag4TeF10", "space_group": "I4/m", "property": "electric field gradients and quadrupole couplings", "method": {"name": "r²SCAN", "program": "dft", "known_error": "In our tests on 74 crystals, none a known magnet or with a U, 83 quadrupole couplings lay typically 10% from the measured ones, but small ones can be far off, and in four salts with nearly degenerate d orbitals Fe's Mössbauer splittings were mostly 1.6 to 3 times too large."}, "notes": ["The gradients are for atoms at rest. Vzz is the tensor's principal value of largest size. A site's number counts its element's sites in the structure's order.", "Spin–orbit coupling is left out, which can move the gradients at and beside Te. In our tests it moved some heavy elements' by next to nothing, and Bi's in Bi₂Se₃ by over half.", "The gradients are those of the magnetic state, whose order, uneven filling of the orbitals or slight distortion can give a site a gradient or an asymmetry that the structure's symmetry forbids. Where it makes a site's atoms differ, the largest is given.", "The remaining notes are on the crystal's structure and ground state.", "Without a U, r²SCAN can turn an insulating oxide or halide with moments into a metal.", "r²SCAN can give a metal moments that are too large, or that the real one lacks, and can choose the wrong order."], "caution": "Some of these results are doubtful; see the notes after them.", "values": {"sites": {"Ag": {"Vzz_1e21_V_per_m2": -10.5, "asymmetry": 0.41, "Vzz_axis": "at right angles to c"}, "Te": {"Vzz_1e21_V_per_m2": 0.66, "asymmetry": 0.0}, "F1": {"Vzz_1e21_V_per_m2": -5.23, "asymmetry": 0.0}, "F2": {"Vzz_1e21_V_per_m2": 8.32, "asymmetry": 0.61}}}, "structure": {"cell": {"a": 8.69, "c": 5.447}, "sites": [["Ag", "8h", 0.1949, 0.411, 0], ["Te", "2a", 0, 0, 0], ["F", "4d", 0, 0.5, 0.25], ["F", "16i", 0.1163, 0.1689, 0.2338]], "relaxed_in": "r²SCAN", "starting_structure": "a calculated one from the Alexandria database"}, "ground_state": {"method": "r²SCAN", "program": "dft", "energy_above_hull_meV_per_atom": 107, "magnetic_order": "ferromagnetic", "kind_of_order_is_decided_in_this_method": false}, "notes_on_the_results": {"notes": ["By Löwdin's projections, Ag's d orbitals hold 9.64 electrons, and dxy + dx²−y² − (dxz + dyz)/2 − dz² is −0.31, with z along the axis of Vzz. These counts move charge from anions to cations, so they compare only between sites with like neighbours, and to about 0.03 electron. A positive imbalance makes Vzz more positive, but uneven p orbitals, which aren't counted, often outweigh it.", "At Te, F1 and F2, a coarser mesh of k-points may change the gradient by up to a quarter, or by 0.04 × 10²¹ V/m² where it is small.", "The remaining notes are on the crystal's structure and ground state.", "The magnetic order is undecided, since the lowest states are too close to rank with confidence.", "The ground state's Fermi level lies about 0.2 eV below a gap of about 3.3 eV, with 2 holes between them for every 15 atoms."]}, "run_times": {"this_property": ["r²SCAN single point with electric field gradients, 2 runs (15 atoms, spin-polarised): 23 s (500 k-points) and 57 s (1,215 k-points) on 16 vCPUs (AMD EPYC).", "r²SCAN single point (15 atoms, 500 k-points, spin-polarised): 32 s on 16 vCPUs (AMD EPYC).", "Together these used 30 vCPU-minutes."]}}